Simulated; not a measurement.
{"material": "MgS₀.₈₇₅Te₀.₁₂₅/Ge on Ge(110)", "family": "junctions between semiconductors of different families", "design": {"substrate": "Ge", "face": "110", "first": "MgS0.875Te0.125", "second": "Ge"}, "junction": "MgS₀.₈₇₅Te₀.₁₂₅/Ge on Ge(110)", "substrate": "Ge", "face": "110", "method": "VASP. Each layer is strained to the substrate's lattice and relaxed in r²SCAN+rVV10. Its band edges are HSE06's, plus the shift that spin–orbit coupling gives the valence edge in r²SCAN. A superlattice of the two, relaxed in r²SCAN, lines them up. An alloy's conduction edge is the centre of its lowest unfolded valley. Its valence edge comes from the centre of its cell's three top levels, split again by the standard three-band formula, with its parents' calculated splitting under this strain and the cell's own strength of spin–orbit coupling.", "check_against_measurements": {"summary": "Against 14 measured junctions between families, the barrier for holes missed by 0.38 eV on average and by up to 0.75. Ten have germanium or its tin alloy as one side, six of them from one laboratory, and all ten steps came out too large in size. Only two join a III–V to a II–VI, and both came out about 0.2 eV too small. The other two, with silicon and copper chloride, came out 0.6 eV too small, and silicon-rich layers were left out of these rules after that was seen. Ten were measured on (001), where the offset depends on the interface's make-up, and all were calculated on (110). Barriers for electrons missed by 0.34 on average, their changes were no better than predicting none, and the gaps weren't scored.", "properties": {"barrier for holes": {"bar": "missed, with values 0.38 eV off on average against a bar of 0.34, though its error in a change is 0.17 where predicting no change has 0.49", "least_change_taken_as_resolved": "0.65 eV"}}, "failed": {"barrier for electrons": "an error in a change of 0.34 eV, against a bar of 0.17 and 0.33 for predicting no change"}}, "limits": "The atoms are at rest and the interfaces abrupt. Each layer is taken as coherent and uniform, whether or not it could be grown so. This method's gaps are mostly too small, by up to about 0.3 eV in cubic III–V compounds, 0.5 in cubic II–VI ones and 0.9 in ZnO, so it can close a narrow gap that is really open. Real interfaces between families mix and dope each other, which is left out. Against the centre of the top levels in cells of 256 atoms, in r²SCAN without spin–orbit coupling, an alloy's valence edge was mostly within 0.04 eV, but up to 0.12 too low in alloys of very unlike anions, whose highest, partly localised level lay up to 0.18 above it. The small cell also mixes the valleys, so the conduction edge can lie 0.3 eV above the cell's lowest level, and is then uncertain by about 0.1.", "definition": "A barrier is the step in energy that a carrier meets in passing from the first layer into the second, as the mean of the superlattice's two interfaces. For electrons it is the second layer's conduction edge less the first's, and for holes the first layer's valence edge less the second's.", "barriers_eV": {"HSE06": {"electrons": -0.451, "holes": -2.3}, "HSE06 with spin–orbit coupling": {"electrons": -0.451, "holes": -2.272}}, "alignment_as_calculated": "of type I, with both carriers in the second layer, though its smaller barrier is near enough to zero for the method's error to change the type", "first_layer": {"material": "MgS0.875Te0.125", "cell": "one special quasirandom structure of 32 atoms", "unstrained_a_by_Vegards_law_A": 5.748, "mean_strain_in_plane_percent": -1.7, "strain_along_growth_axis_percent": 1.59, "mean_tensile_stress_in_plane_GPa": -1.4, "mean_bond_lengths_A": {"Mg–S": 2.447, "Mg–Te": 2.691}, "band_gap_eV": {"HSE06": 3.563, "HSE06 with spin–orbit coupling": 3.439}, "HSE06_valleys_above_conduction_edge_eV": {"Γ": [0.0], "X": [0.3, 0.3, 0.23], "Δ": [0.49, 0.5, 0.43], "L": [1.71, 1.69, 1.54, 1.52]}, "splitting_of_top_two_valence_bands_from_its_parents_under_this_strain_eV": 0.12, "small_cells_own_highest_level_above_the_valence_edge_eV": 0.092, "structure_before_relaxing": {"cell_A": [[7.99, 0.0, 0.0], [0.0, 11.3, 0.0], [0.0, 0.0, 8.213]], "symbols": ["Mg", "S", "Mg", "S", "Mg", "S", "Mg", "S", "Mg", "S", "Mg", "S", "Mg", "S", "Mg", "S", "Mg", "S", "Mg", "S", "Mg", "Te", "Mg", "S", "Mg", "S", "Mg", "S", "Mg", "S", "Mg", "Te"], "positions_A": [[0.0, 0.0, 1.027], [0.0, 1.412, 3.08], [1.998, 2.825, 3.08], [1.998, 4.238, 1.027], [0.0, 0.0, 5.133], [0.0, 1.412, 7.187], [1.998, 2.825, 7.187], [1.998, 4.238, 5.133], [0.0, 5.65, 1.027], [0.0, 7.062, 3.08], [1.998, 8.475, 3.08], [1.998, 9.888, 1.027], [0.0, 5.65, 5.133], [0.0, 7.062, 7.187], [1.998, 8.475, 7.187], [1.998, 9.888, 5.133], [3.995, 0.0, 1.027], [3.995, 1.412, 3.08], [5.993, 2.825, 3.08], [5.993, 4.238, 1.027], [3.995, 0.0, 5.133], [3.995, 1.412, 7.187], [5.993, 2.825, 7.187], [5.993, 4.238, 5.133], [3.995, 5.65, 1.027], [3.995, 7.062, 3.08], [5.993, 8.475, 3.08], [5.993, 9.888, 1.027], [3.995, 5.65, 5.133], [3.995, 7.062, 7.187], [5.993, 8.475, 7.187], [5.993, 9.888, 5.133]]}, "structure_after_relaxing": {"cell_A": [[7.99, 0.0, 0.0], [0.0, 11.3, 0.0], [0.0, 0.0, 8.258]], "symbols": ["Mg", "S", "Mg", "S", "Mg", "S", "Mg", "S", "Mg", "S", "Mg", "S", "Mg", "S", "Mg", "S", "Mg", "S", "Mg", "S", "Mg", "Te", "Mg", "S", "Mg", "S", "Mg", "S", "Mg", "S", "Mg", "Te"], "positions_A": [[0.002, 0.026, 1.036], [0.025, 1.451, 3.065], [1.992, 2.905, 3.092], [1.988, 4.253, 1.062], [0.157, 0.177, 5.159], [0.018, 1.445, 7.256], [1.838, 3.036, 7.228], [1.968, 4.287, 5.132], [0.042, 5.661, 1.047], [0.035, 6.98, 3.069], [1.972, 8.44, 3.09], [1.956, 9.819, 1.062], [-0.003, 5.729, 5.156], [0.043, 6.997, 7.261], [2.0, 8.499, 7.23], [1.947, 9.808, 5.131], [3.993, -0.143, 1.205], [3.968, 1.464, 3.054], [5.995, 2.854, 3.097], [6.032, 4.271, 1.068], [3.823, 0.02, 4.986], [3.985, 1.432, 7.265], [6.16, 3.02, 7.223], [6.018, 4.283, 5.124], [3.99, 5.618, 1.029], [3.946, 6.976, 3.065], [5.996, 8.276, 2.926], [6.031, 9.82, 1.059], [3.995, 5.676, 5.162], [3.954, 6.99, 7.255], [5.991, 8.328, 7.396], [6.028, 9.801, 5.137]]}}, "second_layer": {"material": "Ge", "cell": "four atoms", "unstrained_a_by_Vegards_law_A": 5.65, "mean_strain_in_plane_percent": 0.0, "strain_along_growth_axis_percent": -0.0, "mean_tensile_stress_in_plane_GPa": -0.1, "mean_bond_lengths_A": {"Ge–Ge": 2.447}, "band_gap_eV": {"HSE06": 0.812, "HSE06 with spin–orbit coupling": 0.716}, "HSE06_valleys_above_conduction_edge_eV": {"L": [-0.0, -0.0, 0.0, 0.0], "Γ": [0.09], "Δ": [0.24, 0.24, 0.24], "X": [0.44, 0.44, 0.44]}, "r2SCAN_splitting_of_top_two_valence_bands_eV": 0.0, "structure_before_relaxing": {"cell_A": [[3.995, 0.0, 0.0], [0.0, 5.65, 0.0], [0.0, 0.0, 3.995]], "symbols": ["Ge", "Ge", "Ge", "Ge"], "positions_A": [[0.0, 0.0, 0.999], [0.0, 1.412, 2.996], [1.998, 2.825, 2.996], [1.998, 4.238, 0.999]]}, "structure_after_relaxing": {"cell_A": [[3.995, 0.0, 0.0], [0.0, 5.65, 0.0], [0.0, 0.0, 3.995]], "symbols": ["Ge", "Ge", "Ge", "Ge"], "positions_A": [[0.0, 0.0, 0.999], [0.0, 1.412, 2.996], [1.998, 2.825, 2.996], [1.998, 4.238, 0.999]]}}, "superlattice_before_relaxing": {"cell_A": [[7.99, 0.0, 0.0], [0.0, 11.3, 0.0], [0.0, 0.0, 32.496]], "symbols": ["Mg", "S", "Mg", "S", "Mg", "S", "Mg", "S", "Mg", "S", "Mg", "S", "Mg", "S", "Mg", "S", "Mg", "S", "Mg", "S", "Mg", "Te", "Mg", "S", "Mg", "S", "Mg", "S", "Mg", "S", "Mg", "Te", "Mg", "S", "Mg", "S", "Mg", "S", "Mg", "S", "Mg", "S", "Mg", "S", "Mg", "S", "Mg", "S", "Mg", "S", "Mg", "S", "Mg", "Te", "Mg", "S", "Mg", "S", "Mg", "S", "Mg", "S", "Mg", "Te", "Ge", "Ge", "Ge", "Ge", "Ge", "Ge", "Ge", "Ge", "Ge", "Ge", "Ge", "Ge", "Ge", "Ge", "Ge", "Ge", "Ge", "Ge", "Ge", "Ge", "Ge", "Ge", "Ge", "Ge", "Ge", "Ge", "Ge", "Ge", "Ge", "Ge", "Ge", "Ge", "Ge", "Ge", "Ge", "Ge", "Ge", "Ge", "Ge", "Ge", "Ge", "Ge", "Ge", "Ge", "Ge", "Ge", "Ge", "Ge", "Ge", "Ge", "Ge", "Ge", "Ge", "Ge", "Ge", "Ge", "Ge", "Ge", "Ge", "Ge", "Ge", "Ge", "Ge", "Ge"], "positions_A": [[0.002, 0.026, 1.036], [0.025, 1.451, 3.065], [1.992, 2.905, 3.092], [1.988, 4.253, 1.062], [0.157, 0.177, 5.159], [0.018, 1.445, 7.256], [1.838, 3.036, 7.228], [1.968, 4.287, 5.132], [0.042, 5.661, 1.047], [0.035, 6.98, 3.069], [1.972, 8.44, 3.09], [1.956, 9.819, 1.062], [7.987, 5.729, 5.156], [0.043, 6.997, 7.261], [2.0, 8.499, 7.23], [1.947, 9.808, 5.131], [3.993, 11.157, 1.205], [3.968, 1.464, 3.054], [5.995, 2.854, 3.097], [6.032, 4.271, 1.068], [3.823, 0.02, 4.986], [3.985, 1.432, 7.265], [6.16, 3.02, 7.223], [6.018, 4.283, 5.124], [3.99, 5.618, 1.029], [3.946, 6.976, 3.065], [5.996, 8.276, 2.926], [6.031, 9.82, 1.059], [3.995, 5.676, 5.162], [3.954, 6.99, 7.255], [5.991, 8.328, 7.396], [6.028, 9.801, 5.137], [0.002, 0.026, 9.293], [0.025, 1.451, 11.322], [1.992, 2.905, 11.35], [1.988, 4.253, 9.32], [0.157, 0.177, 13.416], [0.018, 1.445, 15.514], [1.838, 3.036, 15.486], [1.968, 4.287, 13.389], [0.042, 5.661, 9.305], [0.035, 6.98, 11.327], [1.972, 8.44, 11.348], [1.956, 9.819, 9.32], [7.987, 5.729, 13.413], [0.043, 6.997, 15.519], [2.0, 8.499, 15.488], [1.947, 9.808, 13.389], [3.993, 11.157, 9.463], [3.968, 1.464, 11.311], [5.995, 2.854, 11.355], [6.032, 4.271, 9.326], [3.823, 0.02, 13.244], [3.985, 1.432, 15.522], [6.16, 3.02, 15.481], [6.018, 4.283, 13.382], [3.99, 5.618, 9.287], [3.946, 6.976, 11.323], [5.996, 8.276, 11.184], [6.031, 9.82, 9.317], [3.995, 5.676, 13.42], [3.954, 6.99, 15.513], [5.991, 8.328, 15.654], [6.028, 9.801, 13.394], [7.99, 0.0, 17.514], [7.99, 1.412, 19.512], [1.998, 2.825, 19.512], [1.998, 4.238, 17.514], [7.99, 0.0, 21.51], [7.99, 1.412, 23.507], [1.998, 2.825, 23.507], [1.998, 4.238, 21.51], [7.99, 0.0, 25.505], [7.99, 1.412, 27.502], [1.998, 2.825, 27.502], [1.998, 4.238, 25.505], [7.99, 0.0, 29.5], [7.99, 1.412, 31.497], [1.998, 2.825, 31.497], [1.998, 4.238, 29.5], [7.99, 5.65, 17.514], [7.99, 7.062, 19.512], [1.998, 8.475, 19.512], [1.998, 9.888, 17.514], [7.99, 5.65, 21.51], [7.99, 7.062, 23.507], [1.998, 8.475, 23.507], [1.998, 9.888, 21.51], [7.99, 5.65, 25.505], [7.99, 7.062, 27.502], [1.998, 8.475, 27.502], [1.998, 9.888, 25.505], [7.99, 5.65, 29.5], [7.99, 7.062, 31.497], [1.998, 8.475, 31.497], [1.998, 9.888, 29.5], [3.995, 0.0, 17.514], [3.995, 1.412, 19.512], [5.993, 2.825, 19.512], [5.993, 4.238, 17.514], [3.995, 0.0, 21.51], [3.995, 1.412, 23.507], [5.993, 2.825, 23.507], [5.993, 4.238, 21.51], [3.995, 0.0, 25.505], [3.995, 1.412, 27.502], [5.993, 2.825, 27.502], [5.993, 4.238, 25.505], [3.995, 0.0, 29.5], [3.995, 1.412, 31.497], [5.993, 2.825, 31.497], [5.993, 4.238, 29.5], [3.995, 5.65, 17.514], [3.995, 7.062, 19.512], [5.993, 8.475, 19.512], [5.993, 9.888, 17.514], [3.995, 5.65, 21.51], [3.995, 7.062, 23.507], [5.993, 8.475, 23.507], [5.993, 9.888, 21.51], [3.995, 5.65, 25.505], [3.995, 7.062, 27.502], [5.993, 8.475, 27.502], [5.993, 9.888, 25.505], [3.995, 5.65, 29.5], [3.995, 7.062, 31.497], [5.993, 8.475, 31.497], [5.993, 9.888, 29.5]]}, "superlattice_after_relaxing": {"cell_A": [[7.99, 0.0, 0.0], [0.0, 11.3, 0.0], [0.0, 0.0, 32.496]], "symbols": ["Mg", "S", "Mg", "S", "Mg", "S", "Mg", "S", "Mg", "S", "Mg", "S", "Mg", "S", "Mg", "S", "Mg", "S", "Mg", "S", "Mg", "Te", "Mg", "S", "Mg", "S", "Mg", "S", "Mg", "S", "Mg", "Te", "Mg", "S", "Mg", "S", "Mg", "S", "Mg", "S", "Mg", "S", "Mg", "S", "Mg", "S", "Mg", "S", "Mg", "S", "Mg", "S", "Mg", "Te", "Mg", "S", "Mg", "S", "Mg", "S", "Mg", "S", "Mg", "Te", "Ge", "Ge", "Ge", "Ge", "Ge", "Ge", "Ge", "Ge", "Ge", "Ge", "Ge", "Ge", "Ge", "Ge", "Ge", "Ge", "Ge", "Ge", "Ge", "Ge", "Ge", "Ge", "Ge", "Ge", "Ge", "Ge", "Ge", "Ge", "Ge", "Ge", "Ge", "Ge", "Ge", "Ge", "Ge", "Ge", "Ge", "Ge", "Ge", "Ge", "Ge", "Ge", "Ge", "Ge", "Ge", "Ge", "Ge", "Ge", "Ge", "Ge", "Ge", "Ge", "Ge", "Ge", "Ge", "Ge", "Ge", "Ge", "Ge", "Ge", "Ge", "Ge", "Ge", "Ge"], "positions_A": [[0.013, -0.149, 1.17], [0.037, 1.252, 3.189], [1.996, 2.676, 3.086], [2.003, 4.029, 1.021], [0.161, -0.077, 5.221], [0.018, 1.221, 7.278], [1.852, 2.794, 7.189], [1.971, 4.069, 5.113], [0.01, 5.431, 1.048], [0.039, 6.743, 3.08], [1.986, 8.192, 3.069], [2.001, 9.695, 1.097], [7.988, 5.498, 5.154], [0.04, 6.777, 7.244], [2.005, 8.252, 7.196], [1.949, 9.564, 5.107], [3.994, 11.145, 1.09], [3.971, 1.266, 3.078], [6.005, 2.612, 3.131], [5.991, 4.022, 1.077], [3.832, -0.247, 4.948], [3.986, 1.177, 7.225], [6.147, 2.773, 7.189], [6.021, 4.065, 5.12], [3.988, 5.449, 1.081], [3.953, 6.746, 3.137], [5.994, 8.018, 2.804], [5.998, 9.706, 1.012], [3.998, 5.437, 5.197], [3.96, 6.77, 7.256], [5.991, 8.108, 7.326], [6.044, 9.548, 5.034], [0.009, -0.219, 9.284], [0.017, 1.205, 11.3], [1.981, 2.645, 11.255], [1.973, 4.028, 9.263], [0.146, -0.093, 13.38], [0.018, 1.25, 15.454], [1.801, 2.906, 15.375], [1.961, 4.071, 13.249], [0.022, 5.43, 9.276], [0.032, 6.762, 11.285], [1.976, 8.199, 11.253], [1.965, 9.595, 9.258], [7.983, 5.497, 13.362], [0.044, 6.817, 15.495], [1.999, 8.334, 15.385], [1.948, 9.58, 13.261], [3.996, 10.925, 9.437], [3.975, 1.231, 11.284], [6.006, 2.618, 11.265], [6.016, 4.046, 9.266], [3.83, -0.238, 13.198], [3.976, 1.31, 15.438], [6.185, 2.864, 15.34], [6.017, 4.076, 13.238], [3.972, 5.385, 9.265], [3.95, 6.753, 11.286], [5.995, 8.049, 11.11], [6.032, 9.594, 9.251], [3.989, 5.428, 13.368], [3.942, 6.802, 15.46], [5.981, 8.134, 15.647], [6.022, 9.545, 13.333], [7.993, 0.089, 17.612], [7.984, 1.676, 19.499], [1.997, 3.078, 19.545], [1.966, 4.372, 17.481], [7.988, 0.251, 21.512], [7.991, 1.671, 23.516], [1.999, 3.083, 23.559], [2.002, 4.475, 21.549], [7.992, 0.255, 25.519], [7.994, 1.663, 27.522], [2.0, 3.077, 27.555], [1.998, 4.495, 25.556], [7.994, 0.272, 29.531], [7.991, 1.498, 31.642], [1.998, 2.889, 31.411], [2.0, 4.505, 29.556], [7.996, 5.785, 17.69], [7.984, 7.357, 19.563], [1.986, 8.751, 19.551], [1.985, 9.962, 17.431], [7.989, 5.879, 21.521], [7.992, 7.31, 23.517], [1.997, 8.729, 23.551], [2.002, 10.147, 21.555], [7.993, 5.907, 25.522], [7.994, 7.309, 27.52], [2.0, 8.723, 27.565], [1.998, 10.138, 25.558], [7.997, 5.923, 29.528], [7.984, 7.177, 31.621], [2.001, 8.566, 31.448], [2.002, 10.158, 29.565], [3.988, 0.014, 17.744], [3.996, 1.668, 19.545], [5.989, 3.093, 19.516], [6.019, 4.382, 17.434], [3.995, 0.265, 21.553], [3.994, 1.672, 23.546], [5.992, 3.082, 23.553], [5.986, 4.475, 21.538], [3.998, 0.249, 25.53], [3.997, 1.664, 27.518], [5.996, 3.077, 27.562], [5.996, 4.495, 25.556], [3.999, 0.272, 29.516], [4.001, 1.507, 31.611], [5.998, 2.903, 31.437], [5.997, 4.51, 29.567], [3.982, 5.733, 17.624], [3.996, 7.346, 19.499], [5.998, 8.763, 19.592], [6.001, 9.967, 17.48], [3.994, 5.899, 21.496], [3.995, 7.313, 23.509], [5.994, 8.724, 23.564], [5.986, 10.149, 21.587], [3.996, 5.905, 25.516], [3.997, 7.309, 27.52], [5.997, 8.719, 27.555], [5.996, 10.137, 25.56], [3.996, 5.923, 29.533], [4.009, 7.177, 31.631], [5.997, 8.581, 31.399], [5.996, 10.165, 29.533]]}, "run_times": ["r²SCAN+rVV10 relaxation of a strained layer in VASP, 2 runs (4 to 32 atoms): 65 to 4,444 s each on 16 vCPUs (AMD EPYC, Intel Xeon).", "r²SCAN and HSE06 levels of a strained layer in VASP, 2 runs (4 to 32 atoms): 246 to 929 s each on 16 vCPUs (AMD EPYC, Intel Xeon).", "r²SCAN levels of a strained layer, without and with spin–orbit coupling, in VASP, 2 runs (4 to 32 atoms): 62 to 543 s each on 16 vCPUs (AMD EPYC, Intel Xeon).", "r²SCAN relaxation of the superlattice in VASP (128 atoms): 4,906 s on 60 vCPUs (AMD EPYC)."]}